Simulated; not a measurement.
{"formula": "La2ScPd2", "space_group": "P4/mbm", "property": "electric field gradients and quadrupole couplings", "method": {"name": "r²SCAN", "program": "our DFT code", "known_error": "In our tests on 74 crystals, 83 quadrupole couplings of various elements lay typically 10% from the measured ones, and within 25% four times in five, though small ones can be far off."}, "notes": ["The gradients are for atoms at rest. Vzz is the tensor's principal value of largest size. A coupling is the size of eQVzz/h, for the isotope's tabulated quadrupole moment Q (Stone, IAEA, INDC(NDS)-0833, 2021).", "The gradient at Pd is what is left of large parts that cancel. In our repeats of gradients over 0.3 × 10²¹ V/m² that passed our other checks, our DFT code's and VASP's sizes differed by over a quarter at 3 of 36 sites of Pd and 12 of 55 of Pt."], "caution": "Some of these results are doubtful; see the notes after them.", "structure": {"cell": {"a": 7.818, "c": 4.122}, "sites": [["La", "4g", 0.1738, 0.6738, 0], ["Sc", "2b", 0, 0, 0.5], ["Pd", "4h", 0.3683, 0.8683, 0.5]], "relaxed_in": "r²SCAN", "starting_structure": "a calculated one from the Alexandria database"}, "values": {"sites": {"La": {"Vzz_1e21_V_per_m2": -6.3, "asymmetry": 0.5, "isotope": "139La", "quadrupole_coupling_size_MHz": 31.4, "highest_NQR_line_MHz": 6.55}, "Sc": {"Vzz_1e21_V_per_m2": 1.05, "asymmetry": 0.0, "Vzz_axis": "along c", "isotope": "45Sc", "quadrupole_coupling_size_MHz": 5.58, "highest_NQR_line_MHz": 1.2}, "Pd": {"Vzz_1e21_V_per_m2": 8.15, "asymmetry": 0.84, "isotope": "105Pd", "quadrupole_coupling_size_MHz": 130, "highest_NQR_line_MHz": 35.3}}}, "ground_state": {"method": "r²SCAN", "program": "our DFT code", "energy_above_hull_meV_per_atom": 56, "magnetic_order": "none"}, "notes_on_the_results": {"notes": ["At La and Pd, a coarser mesh of k-points may change the gradient by up to a quarter, or by 0.04 × 10²¹ V/m² where it is small.", "Where the asymmetry is near 1, Vzz's sign and axis say little."]}, "run_times": {"this_property": ["Our DFT code, r²SCAN single point with electric field gradients (10 atoms, 1,620 k-points): 13 s on 16 vCPUs (AMD EPYC).", "Our DFT code, r²SCAN single point with electric field gradients (10 atoms, 704 k-points): 36 s on 4 vCPUs (AMD EPYC).", "Together these used 5.9 vCPU-minutes."]}}